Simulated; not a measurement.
{"formula": "CuHg2GaTe4", "space_group": "I-42m", "property": "Seebeck coefficient against doping and temperature", "of": {"carriers": "holes"}, "method": {"name": "Boltzmann equation at a constant relaxation time, on r²SCAN's bands with spin–orbit coupling and without rVV10", "program": "The DFT code and BoltzTraP2 26.3.1", "known_error": "In our tests on six undoped semimetals at 300 K, it had the wrong sign in four, and missed the measured coefficients by 9 to 177 μV/K. In later tests with the DFT code on ScAs and WSi₂, whose bands overlap by over 1 eV, it had the right signs, and missed their small coefficients by up to 7 μV/K. In our tests on 18 doped crystals with gaps under 1 eV in r²SCAN, it missed 76 measured coefficients by 24 μV/K in the median, and nine in ten by under 100."}, "notes": ["BoltzTraP2 interpolated the bands from 136 k-points that symmetry leaves distinct, and misses further points near the edges by about 2 meV.", "The undoped values hang on the gap, and the coefficient above all on the assumption that electrons and holes have the same relaxation time.", "Each mass is that of one parabolic band with as many holes and the same conductivity or Seebeck coefficient. Those are of the holes alone, and count the undoped crystal's own among them.", "The values without an axis are for grains of all orientations side by side.", "While one sign of carrier conducts, the coefficient depends on how the relaxation time changes with energy, and not on its length. The second set of values has scattering in proportion to the density of states, which in doped crystals missed measurements by more, nearly always falling short, and sometimes had the wrong sign.", "The highest power factor is sought among the dopings of 10¹⁷ to 10²¹ per cm³ that give the coefficient the carriers' own sign, and leave the Fermi level within 0.5 eV of the gap.", "Doping only moves the Fermi level in the static crystal's bands, which is crude at 10²¹ per cm³. Phonon drag and polarons are left out, and whether the crystal can be so doped or so heated isn't calculated.", "The remaining notes are on the crystal's structure and ground state.", "r²SCAN+rVV10 puts Cu's and Ag's filled d levels too high, so such a compound's gap is typically 0.6 to 1.1 eV too narrow, and can close."], "caution": "Some of these results are doubtful; see the notes after them.", "values": {"net_doping_per_cm3": [1e+18, 1e+19, 1e+20, 1e+21], "seebeck_coefficient_microvolt_per_K": {"300 K": [9, 193, 95, 29], "600 K": [-53, 119, 161, 60], "900 K": [-57, 25, 196, 88]}, "seebeck_coefficient_with_scattering_by_density_of_states_microvolt_per_K": {"300 K": [-124, -144, 43, 0], "600 K": [-65, -116, -62, 7], "900 K": [-47, -72, -125, 10]}, "seebeck_coefficient_by_axis_microvolt_per_K": {"a": {"300 K": [-20, 200, 95, 28], "600 K": [-61, 102, 161, 57], "900 K": [-64, 12, 193, 83]}, "c": {"300 K": [85, 183, 94, 31], "600 K": [-30, 158, 161, 65], "900 K": [-39, 58, 204, 96]}}, "conductivity_over_relaxation_time_1e18_per_ohm_m_s": {"300 K": [0.26, 0.67, 5.0, 38], "600 K": [0.99, 0.94, 4.9, 37], "900 K": [2.0, 1.8, 4.8, 36]}, "conductivity_over_relaxation_time_by_axis_1e18_per_ohm_m_s": {"a": {"300 K": [0.28, 0.63, 5.0, 38], "600 K": [1.1, 0.98, 4.9, 36], "900 K": [2.2, 1.9, 4.7, 35]}, "c": {"300 K": [0.22, 0.76, 5.0, 39], "600 K": [0.78, 0.86, 4.9, 39], "900 K": [1.6, 1.5, 4.8, 38]}}, "undoped_seebeck_coefficient_microvolt_per_K": {"300 K": -84, "600 K": -69, "900 K": -64}, "undoped_seebeck_coefficient_with_scattering_by_density_of_states_microvolt_per_K": {"300 K": -88, "600 K": -57, "900 K": -44}, "undoped_seebeck_coefficient_by_axis_microvolt_per_K": {"a": {"300 K": -95, "600 K": -74, "900 K": -70}, "c": {"300 K": -48, "600 K": -54, "900 K": -48}}, "undoped_conductivity_over_relaxation_time_1e18_per_ohm_m_s": {"300 K": 0.33, "600 K": 1.1, "900 K": 2.0}, "undoped_conductivity_over_relaxation_time_by_axis_1e18_per_ohm_m_s": {"a": {"300 K": 0.38, "600 K": 1.2, "900 K": 2.2}, "c": {"300 K": 0.23, "600 K": 0.83, "900 K": 1.7}}, "undoped_carriers_of_each_sign_per_cm3": {"300 K": 4.9e+17, "600 K": 2.4e+18, "900 K": 6.3e+18}, "fermi_level_below_the_valence_band_top_eV": {"300 K": [-0.04, 0.02, 0.13, 0.43], "600 K": [-0.11, -0.04, 0.11, 0.41], "900 K": [-0.17, -0.11, 0.06, 0.39]}, "conductivity_mass_in_electron_masses": {"300 K": [0.38, 0.44, 0.56, 0.74], "600 K": [0.52, 0.53, 0.58, 0.76], "900 K": [0.59, 0.59, 0.62, 0.79]}, "seebeck_mass_in_electron_masses": {"300 K": [0.43, 0.51, 0.73, 0.97], "600 K": [0.65, 0.66, 0.76, 1.0], "900 K": [0.75, 0.76, 0.81, 1.0]}, "highest_power_factor_over_relaxation_time_1e10_W_per_m_K2_s": {"300 K": 4.5, "600 K": 14, "900 K": 28}, "doping_at_that_power_factor_per_cm3": {"300 K": 9e+19, "600 K": 3e+20, "900 K": 7e+20}, "seebeck_coefficient_at_that_power_factor_microvolt_per_K": {"300 K": 100, "600 K": 107, "900 K": 105}, "gap_of_these_bands_eV": 0.02}, "structure": {"cell": {"a": 6.214, "c": 12.686}, "sites": [["Cu", "2a", 0, 0, 0], ["Hg", "4d", 0, 0.5, 0.25], ["Ga", "2b", 0, 0, 0.5], ["Te", "8i", 0.245, 0.245, 0.1117]], "relaxed_in": "r²SCAN+rVV10", "starting_structure": "a calculated one, made by putting other elements into a structure from the Materials Project or the Crystallography Open Database and relaxing it with the learned potential PET-OMat"}, "ground_state": {"method": "r²SCAN+rVV10", "program": "dft", "energy_above_hull_meV_per_atom": 13, "magnetic_order": "none"}, "notes_on_the_results": {"notes": ["The undoped crystal's own electrons and holes change the coefficient by 10 μV/K or more up to 10¹⁹ per cm³ at 300 K, up to 10¹⁹ at 600 K and up to 10²⁰ at 900 K, and the second set's often at heavier doping and lower temperature too. Those values, of which some even have their sign reversed, hang on the gap, and on giving electrons and holes the same relaxation time. r²SCAN usually makes a gap too narrow.", "The bands have a gap of 0.02 eV, against a gap of 0.10 eV without spin–orbit coupling. A narrow gap or an overlap can change much with the method, and these results with it.", "Within 0.3 eV of their top, the valence bands have maxima at a point near k = (0, 0, 0.08) (2 valleys). Here k is in the reciprocal axes of the conventional cell. Valleys with a barrier of under 15 meV between them count as one.", "The remaining notes are on the crystal's structure and ground state.", "Another structure of this formula, one from Alexandria in space group I-4, lies 13 meV per atom below the crystal."]}, "run_times": {"this_property": ["r²SCAN single point, 2 runs (8 atoms): 10 s (36 k-points) and 14 s (147 k-points) on 4 vCPUs (AMD EPYC).", "r²SCAN single point with band energies, 3 runs (8 atoms, 5×5×5 k-mesh): from 10 s (bands at 3 k-points) to 32 s (bands at 61 k-points) on 4 vCPUs (AMD EPYC), summing to 54 s.", "r²SCAN+SOC single point with band energies, 4 runs (8 atoms, 75 k-points): from 21 s (bands at 20 k-points) to 35 s (bands at 57 k-points) on 16 vCPUs (AMD EPYC), summing to 1.9 min.", "BoltzTraP2, band interpolation and Boltzmann transport (8 atoms, 10 bands, 136 irreducible k-points): 8 s on 4 vCPUs (Intel Xeon).", "BoltzTraP2, band interpolation and search for valleys (8 atoms, 10 bands, 136 irreducible k-points): 6 s on 4 vCPUs (Intel Xeon).", "Together these used 36 vCPU-minutes."]}}